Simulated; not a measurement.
{"formula": "Sc2NiPt3", "space_group": "Cmmm", "property": "electric field gradients and quadrupole couplings", "method": {"name": "r²SCAN", "program": "our DFT code", "known_error": "These runs use's own PAW data, which differ from the ground state's."}, "notes": ["The gradients are for atoms at rest. Vzz is the tensor's principal value of largest size. A coupling is the size of eQVzz/h, for the isotope's tabulated quadrupole moment Q (Stone, IAEA, INDC(NDS)-0833, 2021). A site's number counts its element's sites in the structure's order.", "Spin–orbit coupling is left out, which can move the gradients at and beside Pt. In our tests it moved some heavy elements' by next to nothing, and Bi's in Bi₂Se₃ by over half."], "caution": "Some of these results are doubtful; see the notes after them.", "structure": {"cell": {"a": 3.975, "b": 12.278, "c": 3.825}, "sites": [["Sc", "4i", 0, 0.3472, 0], ["Ni", "2a", 0, 0, 0], ["Pt", "2c", 0.5, 0, 0.5], ["Pt", "4j", 0, 0.1636, 0.5]], "relaxed_in": "r²SCAN", "starting_structure": "a guess, made by putting other elements into another crystal's structure, and relaxing or resizing it with learned potentials"}, "values": {"sites": {"Sc": {"Vzz_1e21_V_per_m2": -1.71, "asymmetry": 0.1, "isotope": "45Sc", "quadrupole_coupling_size_MHz": 9.07, "highest_NQR_line_MHz": 1.94}, "Ni": {"Vzz_1e21_V_per_m2": -1.35, "asymmetry": 0.71, "isotope": "61Ni", "quadrupole_coupling_size_MHz": 5.27, "highest_NQR_line_MHz": 2.85}, "Pt1": {"Vzz_1e21_V_per_m2": -14.0, "asymmetry": 0.67, "Vzz_axis": "along a"}, "Pt2": {"Vzz_1e21_V_per_m2": 14.2, "asymmetry": 0.92, "Vzz_axis": "along c"}}}, "ground_state": {"method": "r²SCAN", "program": "our DFT code", "energy_above_hull_meV_per_atom": 0, "magnetic_order": "none"}, "notes_on_the_results": {"notes": ["By Löwdin's projections in our DFT code, Pt1's d orbitals hold 9.01 electrons, and dxy + dx²−y² − (dxz + dyz)/2 − dz² is 0.00, with z along the axis of Vzz; Pt2's d orbitals hold 9.02 electrons, and dxy + dx²−y² − (dxz + dyz)/2 − dz² is −0.03, with z along the axis of Vzz. These counts move charge from anions to cations, so they compare only between sites with like neighbours, and to about 0.03 electron. A positive imbalance makes Vzz more positive, but uneven p orbitals, which aren't counted, often outweigh it.", "The gradient at Pt1 and Pt2 is what is left of large parts that cancel.", "The gradient at Ni is less sure than the known error says. In our repeats of gradients over 0.3 × 10²¹ V/m² that passed our other checks, our DFT code's and VASP's sizes differed by over a quarter at 17 of 48 sites of Ni, against 4% of the sites of most other elements.", "At Sc and Ni, a coarser mesh of k-points may change the gradient by up to a quarter, or by 0.04 × 10²¹ V/m² where it is small.", "We haven't compared a gradient at Pt1 and Pt2 with measurement, so the known error doesn't cover it.", "Where the asymmetry is near 1, Vzz's sign and axis say little."]}, "run_times": {"this_property": ["Our DFT code, r²SCAN single point with electric field gradients (6 atoms, 4,200 k-points): 90 s on 4 vCPUs (Intel Xeon).", "Our DFT code, r²SCAN single point with electric field gradients on a coarser k-mesh as a check (6 atoms, 2,080 k-points): 46 s on 4 vCPUs (Intel Xeon).", "Our DFT code, r²SCAN single point (6 atoms, 972 k-points): 29 s on 4 vCPUs (AMD EPYC).", "Together these used 11 vCPU-minutes."]}}